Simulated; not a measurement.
{"formula": "La3Co3Sn", "space_group": "P6_3/m", "property": "magnetic ground state among collinear orders", "method": {"name": "r²SCAN", "program": "dft", "known_error": "On metals of V to Ni other than oxides and halides in our tests, it told rightly whether a magnet has a net moment or is an antiferromagnet in 82 of 96, made strong magnets' net moments 14% too large on average, and gave moments to 13 of 22 that have no magnetic order. Its competing phases and elements may have used any of our builds. Put on one zero, their energies agreed within 0.13 meV per atom in nine of ten, but about one magnetic run in fifty ended in another state."}, "notes": ["The moments are spins alone, and a site's is that within a sphere whose radius is about 0.4 of its atom's shortest bond.", "The values with spin–orbit coupling rest on a further run, with no atom moved and the spins started along c. All the others leave it out.", "r²SCAN puts the magnetic metals Cr, Fe and Co too low in energy beside many of their compounds, so one that has been made can seem unstable, most of all where that element is among its competing phases.", "Plain r²SCAN's moments in the antiferromagnetic metals that we tested were about right where the measured ones are large, but 1 to 2 μB too high where those are about 2 μB or less. Plain r²SCAN also gives moments, small or large, to many metals that have no magnetic order."], "caution": "Some of these results are doubtful; see the notes after them.", "structure": {"cell": {"a": 10.222, "c": 3.844}, "sites": [["La", "6h", 0.3784, 0.0605, 0.25], ["Co", "6h", 0.0179, 0.8708, 0.25], ["Sn", "2c", "1/3", "2/3", 0.25]], "relaxed_in": "r²SCAN", "starting_structure": "a calculated one from the Alexandria database"}, "values": {"magnetic_order": "antiferromagnetic", "kind_of_order_is_decided_in_this_method": false, "net_moment_μB_per_formula_unit": 0.0, "site_moments_μB": {"La": [0.18, -0.18], "Co": [1.61, -1.61, 1.57, -1.57]}, "with_spin_orbit": {"sizes_of_spin_moments_μB": {"La": 0.17, "Co": 1.59}}, "without_it_on_the_same_k_points": {"sizes_of_spin_moments_μB": {"La": 0.17, "Co": 1.59}}, "list_of_orders": [{"order": "parallel spins", "energy_meV_per_magnetic_atom": 0}, {"order": "the ground state's order (spins opposed in none of the Co–Co pairs at 2.39 Å, none at 2.44 Å and 2/3 at 7.64 Å)", "energy_meV_per_magnetic_atom": 2.0}, {"order": "spins opposed in half of the Co–Co pairs at 2.39 Å, 2/3 at 2.44 Å and half at 7.64 Å", "energy_meV_per_magnetic_atom": 136}, {"order": "spins opposed in 1/3 of the Co–Co pairs at 2.39 Å, 2/3 at 2.44 Å and all at 7.64 Å", "energy_meV_per_magnetic_atom": 140}, {"order": "spins opposed in all of the Co–Co pairs at 2.39 Å, none at 2.44 Å and all at 7.64 Å (1.1 μB on Co)", "energy_meV_per_magnetic_atom": 260}]}, "ground_state": {"method": "r²SCAN", "program": "dft", "energy_above_hull_meV_per_atom": 146}, "notes_on_the_results": {"notes": ["By their coarse meshes of k-points, the list's energies can be several meV off.", "The magnetic order is undecided, since the lowest states are too close to rank with confidence. One of them has a net moment of 2.7 μB per formula unit, and the values are for another. Spins are parallel out to 6.43 Å, and opposed in 2/3 of the Co–Co pairs at 7.65 Å and in none at 7.69 Å. The spins form (100) layers 1.2 to 6.4 Å apart, three up and three down.", "This is the lowest state found from 12 collinear starts. The list's distances and energies, per Co, are from rougher runs with fewer k-points, on the structure relaxed from parallel spins. With the two compared states relaxed and with the full k-points, this state lies 2.1 meV per Co below parallel spins. The list leaves out further states, from +145 up.", "In its magnetic order, a distortion strains the crystal by up to 0.2% and shifts atoms by up to 0.04 Å, which is averaged out in the structure that is given."]}}